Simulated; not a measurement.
{"formula": "Li2O2", "space_group": "Pnma", "property": "lattice thermal conductivity", "of": {"temperature_K": 300}, "method": {"name": "the phonons' Boltzmann equation with three-phonon, four-phonon and isotope scattering, and wave-like tunnelling between branches, on forces from r²SCAN", "program": "The DFT code, phono3py 4.13 and FourPhonon 1.3, with our own scripts for the force constants", "known_error": "In our test of r²SCAN near 300 K on 7 crystals with such strongly damped phonons, it was typically a factor of 1.4 from the measured value, and mostly too low."}, "notes": ["The conductivity is a mean over directions, for the perfect lattice as it is at 0 K, whether or not that survives to this temperature.", "The force constants were fitted to the forces in 86 randomly displaced supercells, with Born charges found by perturbation theory with r²SCAN.", "The strongest bonds set the cubic forces' share, which says little of a loosely held atom.", "The carriers' medians are weighted by the heat that each mode carries, and that of the free path needn't be the product of the other two. These medians follow whichever modes still carry the heat, so more scattering can raise them.", "Branches are counted from the lowest at each wavevector.", "The phonons' mesh has 441 wavevectors, and a listed mode's share of the heat is that of all its equivalent wavevectors together. The modes nearest Γ also stand for the longer waves that the mesh misses, so their shares, and those of the lowest frequencies, depend on the mesh.", "Tunnelling between branches is in the conductivity, and is left out of the shares of the heat and of the medians.", "Wavevectors q are in the reciprocal axes of the conventional cell.", "The remaining notes are on the crystal's structure and ground state.", "The gap in r²SCAN is typically 20 to 30% too narrow, by our tests."], "caution": "Some of these results are doubtful; see the notes after them.", "values": {"conductivity_W_per_m_K": 6.9, "conductivity_by_axis_W_per_m_K": {"a": 6.0, "b": 9.1, "c": 5.7}, "isotopically_pure_conductivity_W_per_m_K": 7.0, "conductivity_in_100_nm_grains_W_per_m_K": 6.2, "conductivity_by_axis_within_one_100_nm_grain_W_per_m_K": {"a": 5.2, "b": 8.3, "c": 5.1}, "frequency_below_which_heat_is_carried_in_100_nm_grains_cm-1": {"50%": 148, "90%": 278}, "percent_of_heat_by_the_lowest_three_branches_in_100_nm_grains": 56, "lattice_thermal_diffusivity_mm2_per_s": 1.8, "isochoric_heat_capacity_MJ_per_m3_K": 3.8, "heat_carriers": {"median_free_path_nm": 7.5, "median_speed_km_per_s": 6.1, "median_lifetime_ps": 1.3, "percent_of_heat_capacity_that_carries_half_the_heat": 1.9}, "frequency_below_which_heat_is_carried_cm-1": {"50%": 140, "90%": 271}, "percent_of_heat_by_frequency_cm-1": {"0 to 100": 27, "100 to 150": 29, "150 to 200": 20, "200 to 250": 12, "250 to 300": 6, "300 to 350": 3, "over 350": 3}, "percent_of_heat_by_branch": {"1": 15, "2": 26, "3": 19, "4": 6, "5": 5, "6": 9, "7 to 48": 20}, "modes_that_carry_the_most_heat": [{"branch": 2, "at": "q = (1/7, 1/9, 1/7)", "equivalent_wavevectors": 8, "frequency_cm-1": 97, "speed_km_per_s": 6.7, "lifetime_ps": 4.8, "percent_of_heat": 3.0}, {"branch": 3, "at": "q = (1/7, 0, 0)", "equivalent_wavevectors": 2, "frequency_cm-1": 78, "speed_km_per_s": 8.5, "lifetime_ps": 6.4, "percent_of_heat": 2.2}, {"branch": 3, "at": "q = (0, 1/9, 0)", "equivalent_wavevectors": 2, "frequency_cm-1": 95, "speed_km_per_s": 9.9, "lifetime_ps": 4.5, "percent_of_heat": 2.2}, {"branch": 2, "at": "q = (0, 1/9, 1/7)", "equivalent_wavevectors": 4, "frequency_cm-1": 72, "speed_km_per_s": 7.5, "lifetime_ps": 4.9, "percent_of_heat": 2.1}, {"branch": 2, "at": "q = (1/7, 1/9, 0)", "equivalent_wavevectors": 4, "frequency_cm-1": 81, "speed_km_per_s": 7.5, "lifetime_ps": 4.8, "percent_of_heat": 2.1}, {"branch": 3, "at": "q = (0, 1/9, 1/7)", "equivalent_wavevectors": 4, "frequency_cm-1": 99, "speed_km_per_s": 9.3, "lifetime_ps": 2.6, "percent_of_heat": 1.8}, {"branch": 3, "at": "q = (1/7, 1/9, 0)", "equivalent_wavevectors": 4, "frequency_cm-1": 100, "speed_km_per_s": 9.0, "lifetime_ps": 2.5, "percent_of_heat": 1.6}, {"branch": 4, "at": "q = (1/7, 0, 1/7)", "equivalent_wavevectors": 4, "frequency_cm-1": 103, "speed_km_per_s": 8.4, "lifetime_ps": 3.1, "percent_of_heat": 1.6}], "heat_capacity_weighted_anharmonic_linewidth_percent_of_frequency": 5.5, "cubic_forces_at_classical_thermal_displacements_percent_of_harmonic": 27, "four_phonon_percent_of_heat_carrying_phonons_scattering": 14, "tunnelling_percent_of_conductivity": 15}, "structure": {"cell": {"a": 5.306, "b": 3.955, "c": 6.134}, "sites": [["Li", "4c", 0.0693, 0.25, 0.1373], ["Li", "4c", 0.0981, 0.25, 0.6104], ["O", "8d", 0.2489, 0.5588, 0.3765]], "relaxed_in": "r²SCAN", "starting_structure": "a calculated one from the Alexandria database"}, "ground_state": {"method": "r²SCAN", "program": "dft", "energy_above_hull_meV_per_atom": 15, "magnetic_order": "none"}, "notes_on_the_results": {"notes": ["The conductivity would be 16% higher without four-phonon scattering, and 1% higher in the relaxation-time approximation.", "Our own correction for the longest sound waves, which phono3py's mesh samples poorly, gives 9% of the conductivity.", "The grains' walls are taken to scatter every phonon. The conductivity in grains includes 1.1 W/(m K) of tunnelling, which was calculated again with the walls' scattering added to the modes' widths. The values by axis within one grain include tunnelling.", "Tunnelling isn't calculated again for the mean values without four-phonon scattering and with one isotope of each element, but is held at 1.1 W/(m K).", "By the fitted force constants, the lowest optical mode at Γ is 93 cm⁻¹, moving the atoms mostly along b, with 96% of its kinetic energy on O; and the lowest mode of the waves that double the cell, at q = (0, 0, 1/2), is 78 cm⁻¹, moving the atoms mostly along b, with 81% of its kinetic energy on O and 19% on Li. A mode can be low because its atoms are heavy, so these shares needn't show which atom is held most loosely.", "At 300 K its phonons are strongly damped. Heat then also shifts their frequencies, which is left out, and can change the value by a third or more.", "A separate calculation of its harmonic spectrum, by frozen waves, found no imaginary mode at its own wavevectors.", "The remaining notes are on the crystal's structure and ground state.", "The crystal lies 15 meV per atom above another structure of this formula, one from the Materials Project in space group P6_3/mmc."]}, "run_times": {"this_property": ["Drawing of randomly displaced supercells: 2 s on 4 vCPUs (Intel Xeon).", "r²SCAN single point, 48 runs: from 5 s to 9 s (both of those: 80 atoms, 2×2×2 k-mesh) on 16 vCPUs, summing to 5.5 min.", "r²SCAN single point, 42 runs: from 7 s (48 atoms, 2×2×2 k-mesh) to 14 s (64 atoms, 2×2×2 k-mesh) on 4 vCPUs (AMD EPYC), summing to 6.9 min.", "r²SCAN DFPT permittivity and Born charges with their ground state (16 atoms, 72 k-points, further k-points of its own for the field's response): 12 s on 16 vCPUs (AMD EPYC).", "phono3py and FourPhonon, phonon Boltzmann transport with three-phonon scattering and randomly sampled four-phonon processes, after a fit of force constants to given forces (16 atoms, 441 three-phonon q-points): 3.0 min on 16 vCPUs (Intel Xeon).", "Together these used 2.8 vCPU-hours."]}}